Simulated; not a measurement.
{"formula": "Sr2ZnFeO6", "space_group": "Fm-3m", "property": "relaxed structure and formation energy", "method": {"name": "r²SCAN+U (U = 2.5 eV on Fe)", "program": "dft", "known_error": "On oxides and halides with a U in our tests, it missed measured formation enthalpies by 0.03 eV per atom and volumes by 1% on average. Its competing phases and elements may have used any of our builds. Put on one zero, their energies agreed within 0.13 meV per atom in nine of ten, but about one magnetic run in fifty ended in another state."}, "notes": ["A learned potential took the relaxation's first steps, and DFT finished it. No distortion of lower symmetry was looked for, except any that an order of spins or orbitals brings, so the crystal may be unstable against one.", "The hull is built from a list of measured and predicted phases of these elements, in the same method. Most of those were relaxed by a learned potential and then loosely by DFT, which in a few left the potential's cell as it was.", "The energies of the metals with a U, and of O₂, F₂ and Cl₂, each have a shift that is fitted to measured formation enthalpies.", "The states at the Fermi level are averaged over about 0.1 eV.", "The formation energy is relative to fcc Sr (ferromagnetic in r²SCAN, unlike the real metal; the moments lower that metal by about 8 meV per Sr atom), hcp Zn, Fe's fitted energy and O₂'s fitted energy.", "Our list of phases has no other structure of this formula, so none was compared.", "r²SCAN+U can choose the wrong magnetic order, or give one to a crystal that really has none."], "caution": "Some of these results are doubtful; see the notes after them.", "structure": {"cell": {"a": 7.744}, "sites": [["Sr", "8c", 0.25, 0.25, 0.25], ["Zn", "4a", 0, 0, 0], ["Fe", "4b", 0.5, 0.5, 0.5], ["O", "24e", 0.2609, 0, 0]], "relaxed_in": "r²SCAN+U (U = 2.5 eV on Fe)", "before_relaxation": {"source": "a calculated one from the Open Quantum Materials Database", "space_group": "Fm-3m", "cell": {"a": 7.753}, "sites": [["Sr", "8c", 0.25, 0.25, 0.25], ["Zn", "4a", 0, 0, 0], ["Fe", "4b", 0.5, 0.5, 0.5], ["O", "24e", 0.2602, 0, 0]]}}, "values": {"formation_energy_eV_per_atom": -2.04, "energy_above_hull_meV_per_atom": 79, "band_gap_eV": 0.0, "states_at_fermi_level_per_eV_per_atom": 0.45, "unenhanced_sommerfeld_coefficient_mJ_per_K2_per_mol_of_atoms": 1.06, "density_g_per_cm3": 5.61, "volume_Å3_per_atom": 11.61, "magnetic_order": "ferromagnetic", "kind_of_order_is_decided_in_this_method": true, "net_moment_μB_per_formula_unit": 4.0, "dimensions_of_bonding": 3, "is_polar": false, "nearest_neighbours_Å": {"Fe–O": 1.85, "Zn–O": 2.02, "Sr–O": 2.74}, "neighbours": {"Sr": "12 O at 2.74 Å [SrO₁₂ cuboctahedron]", "Zn": "6 O at 2.02 Å [ZnO₆ octahedron]", "Fe": "6 O at 1.85 Å [FeO₆ octahedron]", "O": "1 Fe at 1.85 Å, 1 Zn at 2.02 Å (Fe–O–Zn 180°) and 4 Sr at 2.74 Å"}, "shortest_distances_of_other_pairs_Å": {"Sr–Zn": 3.35, "Sr–Fe": 3.35, "Sr–Sr": 3.87, "Zn–Fe": 3.87}, "lowest_mixture_of_other_formulas": [{"formula": "SrFeO3", "space_group": "Pm-3m", "share_of_atoms": 0.5, "formation_energy_eV_per_atom": -2.236, "structure_is_from": "the Materials Project"}, {"formula": "SrO2", "space_group": "C2/c", "share_of_atoms": 0.3, "formation_energy_eV_per_atom": -2.196, "structure_is_from": "OQMD"}, {"formula": "ZnO", "space_group": "P6_3mc", "share_of_atoms": 0.2, "formation_energy_eV_per_atom": -1.71, "structure_is_from": "the Materials Project"}], "energy_above_that_mixture_meV_per_atom": 79}, "notes_on_the_results": {"notes": ["Through its 12 O, Sr shares faces with 6 Sr, 4 Zn and 4 Fe, and corners with 12 Sr. Through its 6 O, Zn shares faces with 8 Sr, and corners with 6 Fe. Through its 6 O, Fe shares faces with 8 Sr, and corners with 6 Zn.", "The SrO₂ in the mixture lies 9 meV per atom below a measured form, which is in space group I4/mmm (COD 1010114).", "The Fe ions lie on a symmetry axis and, by a rough count from the net moment, may have their d level partly filled. Uniform strains that split it led to no clearly lower state, but no run started from a Jahn–Teller distortion that alternates from ion to ion. So r²SCAN+U could have missed a gap that needs such a distortion, or an order of the orbitals or charges.", "Occupations of the d shells' natural orbitals, out of 1 for each spin, with U = 2.5 eV on Fe: Fe, majority 0.99 × 3, 0.68 × 2 and minority 0.44 × 2, 0.22 × 3.", "The electrons with a U may settle in several states, and this is the lowest that a search found in this cell.", "The crystal comes out as a metal with its U, which suits insulators: a U favours moments, and an order of charges or orbitals that would open a gap can be missed."]}, "run_times": {"relaxation_and_ground_state": ["The learned potential PET-OMat, first guess at the structure, which DFT may not use (10 atoms): 9 s on 4 vCPUs (AMD EPYC).", "r²SCAN+U single point, 28 runs (spin-polarised): from 5 s (10 atoms, 4×4×4 k-mesh) to 17 s (10 atoms, 1,024 k-points) on 4 vCPUs (AMD EPYC), summing to 4.6 min.", "r²SCAN+U single point, 3 runs (spin-polarised): from 12 s (20 atoms, 392 k-points) to 36 s (40 atoms, 256 k-points) on 16 vCPUs (AMD EPYC), summing to 61 s.", "r²SCAN+U search for the lowest filling of the orbitals, 2 runs (10 atoms, 3×3×3 k-mesh, spin-polarised, light settings): 5 to 6 s each on 4 vCPUs (AMD EPYC).", "r²SCAN+U relaxation, 3 runs (spin-polarised): from 8 s (10 atoms, 7×7×7 k-mesh, 5 steps) to 26 s (40 atoms, 100 k-points, 4 steps) on 16 vCPUs (AMD EPYC), summing to 49 s.", "r²SCAN+U single point (10 atoms, 6×6×6 k-mesh, light settings): 5 s on 4 vCPUs (AMD EPYC).", "r²SCAN+U single point with band energies (10 atoms, 1,024 k-points, bands at 72 k-points, spin-polarised): 11 s on 16 vCPUs (AMD EPYC).", "r²SCAN+U single point with band energies (10 atoms, 1,024 k-points, bands at 6 k-points, spin-polarised): 17 s on 4 vCPUs (AMD EPYC).", "Together these used 54 vCPU-minutes."]}}